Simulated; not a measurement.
{"formula": "Hf2Ta4C3P3", "space_group": "C2/c", "property": "relaxed structure and formation energy", "method": {"name": "r²SCAN", "program": "dft", "known_error": "On compounds other than oxides and halides in our tests, it missed measured formation enthalpies by 0.06 eV per atom and volumes by 1.6% on average. Its competing phases and elements may have used any of our builds. Put on one zero, their energies agreed within 0.13 meV per atom in nine of ten, but about one magnetic run in fifty ended in another state."}, "notes": ["A learned potential took the relaxation's first steps, and DFT finished it. No distortion of lower symmetry was looked for, except any that an order of spins or orbitals brings, so the crystal may be unstable against one.", "The values with spin–orbit coupling rest on a further run, with no atom moved. All the others leave it out.", "The hull is built from a list of measured and predicted phases of these elements, in the same method. Most of those were relaxed by a learned potential and then loosely by DFT, which in a few left the potential's cell as it was.", "In our tests the cohesive energies of 22 transition metals missed by 0.4 eV per atom on average, and a compound carries its elements' errors in proportion.", "The states at the Fermi level are averaged over about 0.1 eV.", "A label such as Ta1 counts that element's sites, in the structure's order.", "Our list of phases has no other structure of this formula, so none was compared."], "structure": {"cell": {"a": 9.961, "b": 5.756, "c": 12.118, "beta": 105.89}, "sites": [["Hf", "8f", 0.0475, 0.0824, 0.8947], ["Ta", "8f", 0.1163, 0.4153, 0.0987], ["Ta", "8f", 0.2178, 0.4174, 0.4013], ["C", "4c", 0.25, 0.25, 0], ["C", "8f", 0.0838, 0.2515, 0.5], ["P", "4e", 0, 0.5738, 0.25], ["P", "8f", 0.1717, 0.0885, 0.2503]], "relaxed_in": "r²SCAN", "before_relaxation": {"source": "a calculated one from the Open Quantum Materials Database", "space_group": "C2/c", "cell": {"a": 9.957, "b": 5.751, "c": 12.207, "beta": 105.74}, "sites": [["Hf", "8f", 0.0475, 0.0825, 0.8949], ["Ta", "8f", 0.1164, 0.4151, 0.0988], ["Ta", "8f", 0.2179, 0.4174, 0.4012], ["C", "4c", 0.25, 0.25, 0], ["C", "8f", 0.0839, 0.252, 0.5], ["P", "4e", 0, 0.5737, 0.25], ["P", "8f", 0.1716, 0.0881, 0.2503]]}}, "values": {"formation_energy_eV_per_atom": -0.999, "energy_above_hull_meV_per_atom": 14, "cohesive_energy_eV_per_atom": 7.46, "band_gap_eV": 0.0, "states_at_fermi_level_per_eV_per_atom": 0.23, "unenhanced_sommerfeld_coefficient_mJ_per_K2_per_mol_of_atoms": 0.54, "density_g_per_cm3": 12.02, "volume_Å3_per_atom": 13.92, "magnetic_order": "none", "formation_energy_with_spin_orbit_eV_per_atom": -0.996, "band_gap_with_spin_orbit_eV": 0.0, "states_at_fermi_level_with_spin_orbit_per_eV_per_atom": 0.23, "dimensions_of_bonding": 3, "is_polar": false, "nearest_neighbours_Å": {"Ta–C": 2.23, "Hf–C": 2.28, "Ta–P": 2.58}, "neighbours": {"Hf": "3 C at 2.28 Å, 3 P (1 at 2.59 and 2 at 2.60 Å), 8 Ta (2 at 3.05, 2 at 3.31 and 4 at 3.33 Å) and 2 Hf at 3.10 and 3.37 Å [HfC₃P₃ octahedron, angles 82 to 94°]", "Ta1 and Ta2": "3 C at 2.23 to 2.24 Å, 3 P at 2.58 to 2.59 Å, 6 Ta at 3.00 to 3.53 Å and 4 Hf at 3.05 to 3.33 Å [TaC₃P₃ octahedron, angles 78 to 96°]", "C1 and C2": "4 Ta at 2.23 to 2.24 Å and 2 Hf at 2.28 Å", "P1 and P2": "4 Ta at 2.58 to 2.59 Å and 2 Hf at 2.59 to 2.60 Å"}, "lowest_mixture_of_other_formulas": [{"formula": "HfTaC2", "space_group": "R-3m", "share_of_atoms": 0.5, "formation_energy_eV_per_atom": -0.931, "structure_is_from": "the Materials Project"}, {"formula": "TaP", "space_group": "I4_1md", "share_of_atoms": 0.417, "formation_energy_eV_per_atom": -1.028, "structure_is_from": "the Materials Project"}, {"formula": "HfP", "space_group": "P6_3/mmc", "share_of_atoms": 0.083, "formation_energy_eV_per_atom": -1.437, "structure_is_from": "the Materials Project"}], "energy_above_that_mixture_meV_per_atom": 14}, "notes_on_the_results": {"notes": ["Through its 3 C and 3 P, Hf shares a face with 1 Hf, edges with 1 Hf and 8 Ta, and corners with 1 Hf (Hf–C–Hf 180°) and 8 Ta. Through its 3 C and 3 P, each Ta shares a face with 1 Ta, edges with 4 Hf and 5 Ta, and corners with 4 Hf and 5 Ta (Ta–C/P–Ta 139 to 180°).", "The formation energy is relative to hcp Hf, bcc Ta, graphite and black P (measured enthalpies usually start from red P or else from white P, which lies higher).", "No lower state came from starting with parallel spins."]}, "run_times": {"relaxation_and_ground_state": ["The learned potential PET-MAD, first guess at the structure, which DFT may not use (24 atoms): 10 s on 4 vCPUs (AMD EPYC).", "r²SCAN single point, 5 runs (24 atoms): from 7 s (32 k-points, spin-polarised) to 40 s (288 k-points) on 16 vCPUs, summing to 1.8 min.", "r²SCAN relaxation (24 atoms, 144 k-points, 5 steps): 39 s on 16 vCPUs (Intel Xeon).", "r²SCAN single point with band energies (24 atoms, 144 k-points, bands at 219 k-points): 24 s on 16 vCPUs (AMD EPYC).", "r²SCAN single point with density of states (24 atoms, 64 k-points, 512-point k-mesh for the density of states): 38 s on 16 vCPUs (Intel Xeon).", "r²SCAN+SOC single point with density of states (24 atoms, 64 k-points, 512-point k-mesh for the density of states): 2.5 min on 16 vCPUs (Intel Xeon).", "Together these used 95 vCPU-minutes."]}}